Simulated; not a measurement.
{"subject": "A step of wet etching: the Si–N bond of Si(NHSiH₃)(NH₂)₂–NH₂, attacked in water by HF₂⁻ with NH₄⁺, with 3 further water molecules", "context": "The cluster is a free molecule that stands for one site of silicon nitride, with no lattice to hold it. The etchant is met in buffered HF. Clusters and etchants are crossed systematically, so this needn't be a workable etch, and one step's rate isn't a film's etch rate.", "cluster_smiles": "N[Si:1](N)(N[SiH3])[NH2:2]", "etchant_smiles": "[F-:3].F.[NH4+]", "numbered_atoms": "1 is the centre, 2 leaves it, and 3 or an atom like it attacks. Protons on N, O, S and halogens are free to move, so the names are of the starting forms.", "total_charge": 0, "method": {"search": "A learned potential (OrbMol-v2), with a correction for the solvent that we fitted to DFT, searched at random for the complexes, intermediates and saddles, with protons passing directly or by way of the other molecules. It kept only paths on which the named etchant breaks the named bond, though a water may bind the centre too, and which leave the cluster's other bonds whole. So an attack by another of the molecules, on another bond or on a capping group may be faster. Most of that search ran on a quicker network that we taught to copy the potential, which then refined the lowest. All structures are closed shells, so no path by way of radicals, or of the solid's own electrons and holes, was searched.", "structures_and_vibrations": "B3LYP-D4 in PySCF, in a C-PCM continuum of water with SMD's radii (but at least 2 Å for metals), then converged the lowest candidates, followed each saddle downhill to both its ends by relaxations in short steps, and gave the vibrations, by differences of its forces. Its basis is def2-SVP on H to F, and def2-TZVP on heavier atoms without the main groups' f functions, with diffuse functions on N, chalcogens and halogens. Every structure, vibration and energy here is from DFT or beyond. ", "energies": "Final energies are single points by PySCF, in the def2-TZVPD basis with density fitting, in SMD's continuum of water at 25 °C, with SMD18's radii for Br and I and at least 2 Å for each metal. Elements past Kr have def2's scalar-relativistic core potentials, and there is no other relativity, no spin–orbit coupling and no counterpoise correction. The second continuum is C-PCM, with 1.2 times the van der Waals radii (1.32 Å for H, and at least 2.4 Å for metals) and no surface tensions. The values in a vacuum are on the same structures. There most ions with two or more negative charges don't bind their last electrons, which only the basis holds in. CCSD(T) is a composite estimate of its basis limit in a vacuum, with ωB97M-V's solvation energy added: Hartree–Fock in quadruple zeta, MP2's correlation extrapolated from triple and quadruple zeta (both by PySCF), and Psi4's DLPNO-CCSD(T) less its local MP2 in triple zeta, with its normal cut-offs, but for a tight one on pairs and looser ones on triples. The bases are jun-cc-pV(n+d)Z for H, B to F and Al to Cl, cc-pwCVnZ for the d block, and aug-cc-pwCVnZ less its highest diffuse shell for the heavier p block, with core potentials from Cu on. The d block's outer cores and the heavier p block's d shells are correlated, and other cores are frozen. On 14 small reactions of ours, the local approximation was 0.014 eV (0.6% of their mean size) from canonical CCSD(T) on average, and at most 0.04 eV (3%), and bound every complex a little too weakly.", "charges_and_bond_orders": "Charges, Wiberg's bond orders (both in intrinsic atomic orbitals) and frontier levels are ωB97M-V's in SMD. Atoms are numbered by their lines in that point's own structure, and angles are in degrees.", "free_energies": "A free energy adds to each method's energy the zero-point and thermal terms of a rigid rotor and harmonic oscillator, with Grimme's free-rotor entropy for soft modes, at 1 mol/L. Each state is the lowest arrangement that was found for it, with no symmetry number or entropy of conformers, so values are for one bond. Changes of conformer and of hydrogen bonds, the moves of protons away from an intermediate's centre or within the reactants' and products' complexes, and a metal's uptake of water are all taken to be fast.", "barriers_and_rates": "The barrier is the largest rise in free energy along the path, from the separate reactants, their complex, or any intermediate that is reached before that rise's top. B3LYP-D4, with estimated thermal terms, judges which minima off the path are so reached. But where such a minimum seemed deep enough to raise the barrier, and its way in lay within about 30 kJ/mol of that top, ωB97M-V at 25 °C settles it for all methods. Every method's barrier is along the path that is lowest by ωB97M-V, which needn't be its own lowest. Rates are Eyring's, with no tunnelling or recrossing. The continuum is that of pure water at 25 °C at every temperature, which is a rough stand-in for a hot or concentrated bath, and its own entropy is counted in the energy. Bringing molecules together costs a gas's entropy here, so a barrier from the separate reactants probably grows too fast with temperature, by roughly 15 kJ/mol in 100 K, and these rates give no reliable activation energy."}, "known_errors": "These calculations missed their check against measurements, in every method. On 31 measured rates of molecules in water, ωB97M-V's barriers are 13 kJ/mol (17%) off on average, which is over a hundredfold in rate. It orders 49 of 53 clearly different pairs of molecules' rates rightly, but its differences are about as far off as the measured ones are large. Against 19 etch rates of Si, Ge and their compounds, each taken as one site's barrier, it's 27 kJ/mol (30%) off, and orders only 16 of 21 clear pairs rightly, so it doesn't predict selectivities. Its 22 activation energies are 30 kJ/mol (51%) too low on average. No molecule tested an oxidation, fluoride's attack on Si, or any bond of Si or Ge but Si–O, and nothing tested HfO₂, ZrO₂, a low-k film or any III–V compound but AlN. For Si–N bonds, ωB97M-V's barriers are 38 kJ/mol (40%) too low on average against six etch rates of silicon nitride, and they wrongly make it faster than silica in dilute HF. In our own tests, three new searches in place of the one, with an earlier and less thorough way of following them up, moved 102 barriers by 4 kJ/mol (6%) on average, 13 of them by over 10, and by at most 26. Converging and vibrating the structures again in a triple-zeta basis on every atom moved 21 smaller cases' barriers by 1.2 kJ/mol (1.4%) on average, and by at most 4. The forces leave out the grid's response. Adding it, on a finer grid, moved 34 structures' free energies by 0.3 kJ/mol on average (0.4% of a typical barrier), and by at most 3.", "separate_reactants": {"about": "The zero of every level is the cluster alone at 1 mol/L, and the etchant together with its waters at 1 mol/L, each in the continuum. That leaves out the coming together of HF₂⁻ and NH₄⁺ from a dilute bath, whose free energy is +11 kJ/mol by ωB97M-V at 1 mol/L, from three waters round each.", "cluster": {"centre": "Si2", "centre's_charge": 1.74, "centre's_neighbours": [{"atoms": "Si2–N4", "group": "NH₂, which leaves", "length_ang": 1.72, "bond_order": 0.81, "charge": -1.05, "hydrogen_bonds_accepted": 0}, {"atoms": "Si2–N1", "group": "NH₂", "length_ang": 1.723, "bond_order": 0.79, "charge": -1.05, "hydrogen_bonds_accepted": 0, "angle_from_the_leaving_atom": 123}, {"atoms": "Si2–N3", "group": "NH₂", "length_ang": 1.719, "bond_order": 0.81, "charge": -1.06, "hydrogen_bonds_accepted": 0, "angle_from_the_leaving_atom": 104}, {"atoms": "Si2–N5", "group": "NH(Si)", "length_ang": 1.733, "bond_order": 0.74, "charge": -1.2, "hydrogen_bonds_accepted": 0, "angle_from_the_leaving_atom": 104}], "highest_filled_eV": -9.282, "lowest_empty_eV": 0.824}, "etchant_with_its_waters": {"molecules": "HF₂⁻ + NH₄⁺ + 3 H₂O", "highest_filled_eV": -11.541}}, "mechanism": "associative: the centre takes a new group, and the bond breaks afterwards", "lowest_path_found": [{"point": "the reactants' complex", "molecules": "Si₂H₁₁N₄⁺ + 2 F⁻ + NH₄⁺ + 3 H₂O", "free_energy_at_25_C_kJ_per_mol": {"ωB97M-V": 6.2, "PBE0-D3(BJ)": -1.4, "r²SCAN-D4": -2.8, "LC-ωPBE-D3(BJ)": 0.6, "ωB97M-V in C-PCM": 20.2}, "energy_without_thermal_terms_by_ωB97M-V_kJ_per_mol": -61.3, "centre": "Si2", "centre's_charge": 1.78, "centre's_neighbours": [{"atoms": "Si2–N6", "group": "NH₃, which leaves", "length_ang": 1.83, "bond_order": 0.56, "charge": -0.82, "hydrogen_bonds_accepted": 0}, {"atoms": "Si2–N1", "group": "NH₂", "length_ang": 1.715, "bond_order": 0.82, "charge": -1.02, "hydrogen_bonds_accepted": 1, "angle_from_the_leaving_atom": 103}, {"atoms": "Si2–N3", "group": "NH₂", "length_ang": 1.693, "bond_order": 0.87, "charge": -1.05, "hydrogen_bonds_accepted": 0, "angle_from_the_leaving_atom": 109}, {"atoms": "Si2–N4", "group": "NH(Si)", "length_ang": 1.697, "bond_order": 0.83, "charge": -1.2, "hydrogen_bonds_accepted": 0, "angle_from_the_leaving_atom": 106}]}, {"point": "saddle 1", "what": "Between the two ends of its descents, Si2–F7 forms.", "unstable_mode_per_cm": "105i", "that_mode_mostly_changes": ["Si2–F7"], "free_energy_at_25_C_kJ_per_mol": {"ωB97M-V": 19.2, "PBE0-D3(BJ)": 23.6, "r²SCAN-D4": 13.1, "LC-ωPBE-D3(BJ)": 19.2, "ωB97M-V in C-PCM": 39.0}, "energy_without_thermal_terms_by_ωB97M-V_kJ_per_mol": -63.2, "centre": "Si2", "centre's_charge": 1.75, "centre's_neighbours": [{"atoms": "Si2–N6", "group": "NH₃, which leaves", "length_ang": 1.851, "bond_order": 0.54, "charge": -0.78, "hydrogen_bonds_accepted": 0}, {"atoms": "Si2–N1", "group": "NH₂", "length_ang": 1.741, "bond_order": 0.78, "charge": -1.02, "hydrogen_bonds_accepted": 1, "angle_from_the_leaving_atom": 96}, {"atoms": "Si2–N3", "group": "NH₂", "length_ang": 1.696, "bond_order": 0.87, "charge": -1.03, "hydrogen_bonds_accepted": 0, "angle_from_the_leaving_atom": 115}, {"atoms": "Si2–N4", "group": "NH(Si)", "length_ang": 1.71, "bond_order": 0.81, "charge": -1.18, "hydrogen_bonds_accepted": 0, "angle_from_the_leaving_atom": 108}, {"atoms": "Si2–F7", "group": "F", "length_ang": 2.404, "bond_order": 0.13, "charge": -0.68, "hydrogen_bonds_accepted": 2, "angle_from_the_leaving_atom": 75}]}, {"point": "intermediate 1", "what": "an adduct", "molecules": "Si₂H₁₁N₄F + F⁻ + NH₄⁺ + 3 H₂O", "free_energy_at_25_C_kJ_per_mol": {"ωB97M-V": -34.7, "PBE0-D3(BJ)": -36.8, "r²SCAN-D4": -43.3, "LC-ωPBE-D3(BJ)": -35.9, "ωB97M-V in C-PCM": -21.9}, "energy_without_thermal_terms_by_ωB97M-V_kJ_per_mol": -111.7, "note": "It's the same molecule as intermediate 2, but for its conformer and any protons away from the centre, with a like group named as the one that leaves. So no saddle need be crossed between them.", "centre": "Si2", "centre's_charge": 1.77, "centre's_neighbours": [{"atoms": "Si2–N6", "group": "NH₃, which leaves", "length_ang": 2.001, "bond_order": 0.42, "charge": -0.78, "hydrogen_bonds_accepted": 0}, {"atoms": "Si2–N1", "group": "NH₂", "length_ang": 1.757, "bond_order": 0.74, "charge": -1.01, "hydrogen_bonds_accepted": 1, "angle_from_the_leaving_atom": 88}, {"atoms": "Si2–N3", "group": "NH₂", "length_ang": 1.761, "bond_order": 0.73, "charge": -1.0, "hydrogen_bonds_accepted": 1, "angle_from_the_leaving_atom": 89}, {"atoms": "Si2–N4", "group": "NH(Si)", "length_ang": 1.742, "bond_order": 0.74, "charge": -1.19, "hydrogen_bonds_accepted": 0, "angle_from_the_leaving_atom": 90}, {"atoms": "Si2–F7", "group": "F", "length_ang": 1.728, "bond_order": 0.47, "charge": -0.65, "hydrogen_bonds_accepted": 0, "angle_from_the_leaving_atom": 178}]}, {"point": "saddle 2", "what": "Between the two ends of its descents, Si2–N6 breaks.", "unstable_mode_per_cm": "81i", "that_mode_mostly_changes": ["Si2–N6"], "free_energy_at_25_C_kJ_per_mol": {"ωB97M-V": -9.5, "PBE0-D3(BJ)": -6.3, "r²SCAN-D4": -13.6, "LC-ωPBE-D3(BJ)": -4.7, "ωB97M-V in C-PCM": -2.3}, "energy_without_thermal_terms_by_ωB97M-V_kJ_per_mol": -77.8, "centre": "Si2", "centre's_charge": 1.82, "centre's_neighbours": [{"atoms": "Si2–N6", "group": "NH₃, which leaves", "length_ang": 2.699, "bond_order": 0.13, "charge": -0.84, "hydrogen_bonds_accepted": 0}, {"atoms": "Si2–N1", "group": "NH₂", "length_ang": 1.73, "bond_order": 0.78, "charge": -1.01, "hydrogen_bonds_accepted": 1, "angle_from_the_leaving_atom": 78}, {"atoms": "Si2–N3", "group": "NH₂", "length_ang": 1.705, "bond_order": 0.83, "charge": -1.04, "hydrogen_bonds_accepted": 0, "angle_from_the_leaving_atom": 80}, {"atoms": "Si2–N4", "group": "NH(Si)", "length_ang": 1.725, "bond_order": 0.75, "charge": -1.18, "hydrogen_bonds_accepted": 1, "angle_from_the_leaving_atom": 82}, {"atoms": "Si2–F7", "group": "F", "length_ang": 1.657, "bond_order": 0.56, "charge": -0.62, "hydrogen_bonds_accepted": 0, "angle_from_the_leaving_atom": 174}]}, {"point": "the products' complex", "molecules": "Si₂H₁₀N₃OF + NH₄⁺ + F⁻ + NH₃ + 2 H₂O", "free_energy_at_25_C_kJ_per_mol": {"ωB97M-V": -62.6, "PBE0-D3(BJ)": -58.1, "r²SCAN-D4": -69.5, "LC-ωPBE-D3(BJ)": -62.9, "ωB97M-V in C-PCM": -48.4}, "energy_without_thermal_terms_by_ωB97M-V_kJ_per_mol": -145.1, "centre": "Si2", "centre's_charge": 1.79, "centre's_neighbours": [{"atoms": "Si2–N6", "group": "NH₄, which leaves", "length_ang": 3.735, "bond_order": 0, "charge": -0.62, "hydrogen_bonds_accepted": 0}, {"atoms": "Si2–N1", "group": "NH₃", "length_ang": 1.969, "bond_order": 0.44, "charge": -0.78, "hydrogen_bonds_accepted": 0}, {"atoms": "Si2–N3", "group": "NH₂", "length_ang": 1.736, "bond_order": 0.78, "charge": -1.01, "hydrogen_bonds_accepted": 1}, {"atoms": "Si2–N4", "group": "NH(Si)", "length_ang": 1.735, "bond_order": 0.75, "charge": -1.19, "hydrogen_bonds_accepted": 0}, {"atoms": "Si2–F7", "group": "F", "length_ang": 1.732, "bond_order": 0.47, "charge": -0.63, "hydrogen_bonds_accepted": 0}, {"atoms": "Si2–O12", "group": "OH", "length_ang": 1.699, "bond_order": 0.65, "charge": -0.88, "hydrogen_bonds_accepted": 2}]}], "barrier": {"at_25_C_kJ_per_mol": {"ωB97M-V": 25.2, "PBE0-D3(BJ)": 30.5, "r²SCAN-D4": 29.6, "LC-ωPBE-D3(BJ)": 31.3, "ωB97M-V in C-PCM": 39.0}, "range_over_the_methods_kJ_per_mol": 13.8, "that_range_as_percent_of_ωB97M-V's_barrier": 55, "by_ωB97M-V_it_runs": "from intermediate 1 to saddle 2", "its_parts_by_ωB97M-V_kJ_per_mol": {"energy_in_a_vacuum": 42.7, "the_continuum": -8.9, "zero_point_energy": -8.2, "thermal_enthalpy": 0.9, "minus_T_times_entropy": -1.4}, "the_same_rise_by_the_structures'_B3LYP-D4_kJ_per_mol": 22.2}, "rates": [{"celsius": 25, "barrier_by_ωB97M-V_kJ_per_mol": 25.2, "log10_of_the_rate_per_second_with_1_mol_per_L_of_etchant_with_its_parts_together": {"ωB97M-V": 8.4, "PBE0-D3(BJ)": 7.5, "r²SCAN-D4": 7.6, "LC-ωPBE-D3(BJ)": 7.3, "ωB97M-V in C-PCM": 6.0}}, {"celsius": 80, "barrier_by_ωB97M-V_kJ_per_mol": 30.6, "log10_of_the_rate_per_second_with_1_mol_per_L_of_etchant_with_its_parts_together": {"ωB97M-V": 8.3, "PBE0-D3(BJ)": 7.7, "r²SCAN-D4": 8.5, "LC-ωPBE-D3(BJ)": 8.3, "ωB97M-V in C-PCM": 5.4}}], "another_path": {"mechanism": "associative: the centre takes a new group, and the bond breaks afterwards", "points": ["the reactants' complex", {"point": "saddle 3", "what": "Between the two ends of its descents, Si2–F8 forms.", "unstable_mode_per_cm": "100i", "that_mode_mostly_changes": ["Si2–F8"], "free_energy_at_25_C_kJ_per_mol": {"ωB97M-V": 21.2, "PBE0-D3(BJ)": 24.2, "r²SCAN-D4": 16.2, "LC-ωPBE-D3(BJ)": 18.9, "ωB97M-V in C-PCM": 40.3}, "energy_without_thermal_terms_by_ωB97M-V_kJ_per_mol": -45.0, "centre": "Si2", "centre's_charge": 1.75, "centre's_neighbours": [{"atoms": "Si2–N6", "group": "NH₂, which leaves", "length_ang": 1.744, "bond_order": 0.77, "charge": -1.02, "hydrogen_bonds_accepted": 1}, {"atoms": "Si2–N1", "group": "NH₃", "length_ang": 1.843, "bond_order": 0.54, "charge": -0.79, "hydrogen_bonds_accepted": 0, "angle_from_the_leaving_atom": 98}, {"atoms": "Si2–N3", "group": "NH₂", "length_ang": 1.699, "bond_order": 0.86, "charge": -1.04, "hydrogen_bonds_accepted": 0, "angle_from_the_leaving_atom": 110}, {"atoms": "Si2–N4", "group": "NH(Si)", "length_ang": 1.707, "bond_order": 0.81, "charge": -1.18, "hydrogen_bonds_accepted": 0, "angle_from_the_leaving_atom": 102}, {"atoms": "Si2–F8", "group": "F", "length_ang": 2.465, "bond_order": 0.12, "charge": -0.68, "hydrogen_bonds_accepted": 2, "angle_from_the_leaving_atom": 168}]}, {"point": "intermediate 2", "what": "an adduct", "molecules": "Si₂H₁₁N₄F + F⁻ + NH₄⁺ + 3 H₂O", "free_energy_at_25_C_kJ_per_mol": {"PBE0-D3(BJ)": -28.6, "r²SCAN-D4": -34.8, "LC-ωPBE-D3(BJ)": -25.2, "ωB97M-V in C-PCM": -21.5}, "energy_without_thermal_terms_by_ωB97M-V_kJ_per_mol": -107.5, "note": "It's the same molecule as intermediate 1, but for its conformer and any protons away from the centre, with a like group named as the one that leaves. So no saddle need be crossed between them.", "centre": "Si2", "centre's_charge": 1.77, "centre's_neighbours": [{"atoms": "Si2–N6", "group": "NH₂, which leaves", "length_ang": 1.75, "bond_order": 0.75, "charge": -1.01, "hydrogen_bonds_accepted": 1}, {"atoms": "Si2–N1", "group": "NH₂", "length_ang": 1.761, "bond_order": 0.73, "charge": -1.01, "hydrogen_bonds_accepted": 1, "angle_from_the_leaving_atom": 119}, {"atoms": "Si2–N3", "group": "NH₃", "length_ang": 2.01, "bond_order": 0.42, "charge": -0.77, "hydrogen_bonds_accepted": 0, "angle_from_the_leaving_atom": 88}, {"atoms": "Si2–N4", "group": "NH(Si)", "length_ang": 1.743, "bond_order": 0.74, "charge": -1.19, "hydrogen_bonds_accepted": 0, "angle_from_the_leaving_atom": 121}, {"atoms": "Si2–F7", "group": "F", "length_ang": 1.73, "bond_order": 0.47, "charge": -0.65, "hydrogen_bonds_accepted": 0, "angle_from_the_leaving_atom": 91}]}, "intermediate 1", "saddle 2", "the products' complex"], "barrier_at_25_C_kJ_per_mol": {"ωB97M-V": 25.2, "PBE0-D3(BJ)": 30.5, "r²SCAN-D4": 29.6, "LC-ωPBE-D3(BJ)": 31.3, "ωB97M-V in C-PCM": 40.3}}, "other_minima": [{"point": "intermediate 3", "what": "an adduct", "molecules": "Si₂H₁₂N₄F⁺ + F⁻ + NH₃ + 3 H₂O", "free_energy_at_25_C_kJ_per_mol": {"ωB97M-V": -33.6, "PBE0-D3(BJ)": -33.2, "r²SCAN-D4": -39.4, "LC-ωPBE-D3(BJ)": -33.7, "ωB97M-V in C-PCM": -27.4}, "energy_without_thermal_terms_by_ωB97M-V_kJ_per_mol": -107.6, "note": "It's the same molecule as intermediate 4, but for its conformer and any protons away from the centre, with a like group named as the one that leaves. So no saddle need be crossed between them.", "centre": "Si2", "centre's_charge": 1.78, "centre's_neighbours": [{"atoms": "Si2–N6", "group": "NH₃, which leaves", "length_ang": 1.97, "bond_order": 0.45, "charge": -0.78, "hydrogen_bonds_accepted": 0}, {"atoms": "Si2–N1", "group": "NH₃", "length_ang": 1.855, "bond_order": 0.53, "charge": -0.81, "hydrogen_bonds_accepted": 0, "angle_from_the_leaving_atom": 87}, {"atoms": "Si2–N3", "group": "NH₂", "length_ang": 1.709, "bond_order": 0.85, "charge": -1.03, "hydrogen_bonds_accepted": 0, "angle_from_the_leaving_atom": 90}, {"atoms": "Si2–N4", "group": "NH(Si)", "length_ang": 1.725, "bond_order": 0.78, "charge": -1.19, "hydrogen_bonds_accepted": 0, "angle_from_the_leaving_atom": 91}, {"atoms": "Si2–F7", "group": "F", "length_ang": 1.719, "bond_order": 0.47, "charge": -0.64, "hydrogen_bonds_accepted": 0, "angle_from_the_leaving_atom": 176}]}, {"point": "intermediate 4", "what": "an adduct", "molecules": "Si₂H₁₂N₄F⁺ + F⁻ + NH₃ + 3 H₂O", "free_energy_at_25_C_kJ_per_mol": {"ωB97M-V": -33.1, "PBE0-D3(BJ)": -34.6, "r²SCAN-D4": -39.9, "LC-ωPBE-D3(BJ)": -34.6, "ωB97M-V in C-PCM": -23.8}, "energy_without_thermal_terms_by_ωB97M-V_kJ_per_mol": -112.5, "note": "It's the same molecule as intermediate 3, but for its conformer and any protons away from the centre, with a like group named as the one that leaves. So no saddle need be crossed between them.", "centre": "Si2", "centre's_charge": 1.78, "centre's_neighbours": [{"atoms": "Si2–N6", "group": "NH₂, which leaves", "length_ang": 1.727, "bond_order": 0.81, "charge": -1.01, "hydrogen_bonds_accepted": 1}, {"atoms": "Si2–N1", "group": "NH₃", "length_ang": 1.851, "bond_order": 0.55, "charge": -0.81, "hydrogen_bonds_accepted": 0, "angle_from_the_leaving_atom": 115}, {"atoms": "Si2–N3", "group": "NH₃", "length_ang": 1.967, "bond_order": 0.46, "charge": -0.78, "hydrogen_bonds_accepted": 0, "angle_from_the_leaving_atom": 90}, {"atoms": "Si2–N4", "group": "NH(Si)", "length_ang": 1.724, "bond_order": 0.79, "charge": -1.18, "hydrogen_bonds_accepted": 0, "angle_from_the_leaving_atom": 130}, {"atoms": "Si2–F7", "group": "F", "length_ang": 1.716, "bond_order": 0.48, "charge": -0.64, "hydrogen_bonds_accepted": 0, "angle_from_the_leaving_atom": 92}]}], "ways_into_side_wells": [{"from": "intermediate 1", "to": "intermediate 3", "point": "saddle 4", "what": "Between the two ends of its descents, H27 moves from N9 to N1.", "unstable_mode_per_cm": "1099i", "that_mode_mostly_changes": ["N1–H27", "N9–H27"], "free_energy_at_25_C_kJ_per_mol": {"ωB97M-V": -27.6, "PBE0-D3(BJ)": -32.7, "r²SCAN-D4": -41.5, "LC-ωPBE-D3(BJ)": -31.1, "ωB97M-V in C-PCM": -20.6}, "energy_without_thermal_terms_by_ωB97M-V_kJ_per_mol": -91.6, "centre": "Si2", "centre's_charge": 1.77, "centre's_neighbours": [{"atoms": "Si2–N6", "group": "NH₃, which leaves", "length_ang": 1.989, "bond_order": 0.43, "charge": -0.78, "hydrogen_bonds_accepted": 0}, {"atoms": "Si2–N1", "group": "NH₂", "length_ang": 1.807, "bond_order": 0.61, "charge": -0.91, "hydrogen_bonds_accepted": 1, "angle_from_the_leaving_atom": 88}, {"atoms": "Si2–N3", "group": "NH₂", "length_ang": 1.716, "bond_order": 0.83, "charge": -1.04, "hydrogen_bonds_accepted": 0, "angle_from_the_leaving_atom": 89}, {"atoms": "Si2–N4", "group": "NH(Si)", "length_ang": 1.735, "bond_order": 0.75, "charge": -1.19, "hydrogen_bonds_accepted": 0, "angle_from_the_leaving_atom": 90}, {"atoms": "Si2–F7", "group": "F", "length_ang": 1.726, "bond_order": 0.47, "charge": -0.65, "hydrogen_bonds_accepted": 0, "angle_from_the_leaving_atom": 178}], "other_changing_bonds": [{"atoms": "N1–H27", "length_ang": 1.305, "bond_order": 0.43}, {"atoms": "N9–H27", "length_ang": 1.3, "bond_order": 0.44}]}], "net_reaction": {"about": "That bond's reaction with the neutral reagent, between separate molecules in the continuum with no explicit water, each at 1 mol/L but for water, which is pure. Against eight measured equilibria, ωB97M-V's net reactions are 28 kJ/mol (109%) too favourable for the four in which HF replaces a borate's OH, and 6 (47%) off on average for the rest. Against the NBS tables (Wagman et al., J. Phys. Chem. Ref. Data 11, Suppl. 2, 1982), ωB97M-V in SMD hydrates a lone HF 14 kJ/mol (43%) too weakly, and a water 4 kJ/mol (16%) too strongly, which by itself makes the side with HF too high.", "smiles": "F + N[Si](N)(N)N[SiH3] >> N + N[Si](N)(F)N[SiH3]", "free_energy_at_25_C_kJ_per_mol": {"ωB97M-V": -93.9, "PBE0-D3(BJ)": -90.0, "r²SCAN-D4": -98.1, "LC-ωPBE-D3(BJ)": -90.7, "CCSD(T)": -92.8, "ωB97M-V in C-PCM": -95.0}, "energy_without_thermal_terms_by_ωB97M-V_kJ_per_mol": -90.2}, "other_saddles_or_held_points": {"about": "These are the structures' own B3LYP-D4 energies, with no thermal terms, above the reactants' complex. None is on the paths above.", "list": [{"between": ["intermediate 4", "intermediate 2"], "is_a_saddle": true, "energy_kJ_per_mol": -13.6, "changing_bonds_ang": ["N–H 1.31", "N–H 1.29"]}, {"between": ["the products' complex", "intermediate 3"], "is_a_saddle": true, "energy_kJ_per_mol": 21.8, "changing_bonds_ang": ["Si–N 3.12"]}]}, "starts_in_the_search": 9862, "series": ["Si–NH₂, with NH₂ or NHSiH₃ on the centre, in which what changes is the number of NHSiH₃ groups on the centre", "Si(NHSiH₃)(NH₂)₂–NH₂ with each etchant"], "structures_ang": {"the separate cluster": ["N -0.501 1.489 0.628", "Si 0.413 0.029 0.599", "N 2.025 0.571 0.354", "N 0.536 -1.035 1.945", "N -0.399 -0.903 -0.616", "Si -1.293 -0.331 -1.976", "H -0.137 2.301 1.121", "H -1.515 1.454 0.710", "H 2.795 -0.093 0.399", "H 2.219 1.297 -0.332", "H -0.263 -1.604 2.216", "H 1.068 -0.753 2.766", "H -0.229 -1.908 -0.598", "H -1.598 -1.494 -2.849", "H -0.539 0.672 -2.774", "H -2.581 0.309 -1.592"], "the reactants' complex": ["N 1.195 2.544 0.069", "Si 0.138 1.319 0.636", "N -0.651 1.654 2.095", "N -0.991 0.820 -0.529", "Si -2.719 0.937 -0.472", "N 1.265 -0.103 0.875", "F -0.205 -2.171 1.706", "F 1.945 -1.191 -1.538", "N 0.054 -2.977 -0.787", "O 0.055 -0.298 -3.132", "O 2.998 1.287 -1.912", "O -1.941 -0.927 3.192", "H 1.921 2.887 0.701", "H 0.763 3.340 -0.404", "H -0.324 2.397 2.709", "H -1.146 0.919 2.608", "H -0.625 0.457 -1.421", "H -3.188 2.335 -0.287", "H -3.304 0.126 0.625", "H -3.231 0.428 -1.768", "H 0.745 -0.909 1.320", "H 2.073 0.118 1.468", "H 1.631 -0.476 -0.035", "H 0.827 -2.365 -1.153", "H -0.118 -2.727 0.233", "H 0.314 -3.964 -0.873", "H -0.797 -2.810 -1.333", "H 0.817 -0.631 -2.590", "H 0.414 0.448 -3.634", "H 2.696 0.354 -1.834", "H 2.405 1.769 -1.293", "H -1.732 -1.150 4.111", "H -1.282 -1.439 2.646"], "saddle 1": ["N 0.630 2.840 -0.450", "Si -0.255 1.476 0.173", "N -1.348 1.182 -1.090", "N -0.776 1.764 1.776", "Si -1.644 0.774 2.903", "N 1.191 0.324 0.249", "F -1.190 -0.651 0.785", "F 1.431 -0.961 -2.112", "N -0.995 -1.937 -1.587", "O 0.208 -2.716 1.574", "O 1.760 1.623 -2.912", "O 2.163 -2.992 -0.461", "H 0.080 3.646 -0.748", "H 1.427 3.179 0.090", "H -2.189 0.630 -0.973", "H -1.390 1.812 -1.887", "H -0.587 2.712 2.103", "H -0.896 -0.397 3.419", "H -2.999 0.356 2.469", "H -1.852 1.673 4.079", "H 1.338 -0.178 -0.664", "H 1.078 -0.396 0.968", "H 2.064 0.824 0.453", "H -1.190 -1.483 -0.660", "H -1.729 -1.690 -2.258", "H -0.964 -2.955 -1.483", "H -0.060 -1.580 -1.922", "H 0.542 -2.553 2.469", "H -0.365 -1.933 1.363", "H 1.654 0.667 -2.699", "H 1.406 2.092 -2.122", "H 1.957 -2.276 -1.102", "H 1.501 -2.879 0.256"], "intermediate 1": ["N 0.178 1.571 -0.583", "Si -0.005 0.915 1.036", "N -1.161 -0.388 1.298", "N 0.993 1.476 2.348", "Si 0.604 2.740 3.454", "N 1.366 -0.462 0.560", "F -1.220 2.086 1.411", "F 0.930 -2.001 -1.771", "N -0.939 -0.235 -2.503", "O 2.819 -0.445 -2.722", "O -2.829 -1.348 -0.685", "O -1.061 -3.568 -0.967", "H -0.186 2.516 -0.701", "H 1.106 1.530 -1.004", "H -0.784 -1.298 1.561", "H -1.888 -0.146 1.971", "H 1.893 1.029 2.509", "H 0.426 4.068 2.808", "H 1.742 2.856 4.406", "H -0.622 2.476 4.254", "H 1.540 -1.110 1.334", "H 1.122 -1.045 -0.266", "H 2.133 -1.083 -2.393", "H -0.222 -0.994 -2.382", "H -1.848 -0.583 -2.159", "H -1.005 0.069 -3.477", "H -0.627 0.554 -1.871", "H -2.261 -0.938 0.036", "H 3.336 -0.943 -3.371", "H 2.272 -0.036 0.344", "H -3.739 -1.327 -0.356", "H -0.289 -3.026 -1.263", "H -1.777 -2.908 -0.857"], "saddle 2": ["N 0.609 -1.285 1.748", "Si -1.009 -0.999 1.206", "N -2.421 -1.171 2.147", "N -1.134 0.305 0.085", "Si -2.555 1.261 -0.195", "N -0.648 1.039 2.939", "F -1.176 -2.349 0.261", "F 1.170 0.598 -3.408", "N 2.691 -1.216 -2.291", "O 2.588 0.044 0.223", "O 1.174 1.957 -1.204", "O -0.913 -0.869 -2.672", "H 0.904 -2.261 1.697", "H 0.865 -0.906 2.656", "H -2.583 -0.620 2.984", "H -2.881 -2.077 2.194", "H -0.265 0.803 -0.132", "H -3.000 2.038 0.993", "H -3.685 0.395 -0.613", "H -2.248 2.221 -1.283", "H 0.131 1.595 2.581", "H -0.446 0.852 3.925", "H -1.467 1.650 2.922", "H 2.244 -2.137 -2.315", "H 2.742 -0.873 -1.300", "H 3.633 -1.291 -2.686", "H 2.107 -0.511 -2.839", "H 2.122 0.803 -0.199", "H 1.883 -0.420 0.747", "H 1.174 1.507 -2.097", "H 1.569 2.829 -1.347", "H -1.015 -0.605 -1.735", "H -0.162 -0.308 -2.992"], "the products' complex": ["N 1.470 1.525 0.229", "Si -0.103 0.363 0.457", "N 0.062 0.504 2.180", "N 0.672 -0.879 -0.475", "Si 0.003 -2.396 -0.953", "N -0.140 1.062 -3.212", "F -1.510 -0.631 0.641", "F 1.933 2.337 -2.402", "N -1.619 -2.889 2.794", "O 0.000 3.978 -1.509", "O 1.034 -2.067 3.153", "O -0.981 1.525 -0.417", "H 1.693 1.752 -0.764", "H 2.312 1.111 0.639", "H -0.764 0.317 2.744", "H 0.881 -1.156 2.809", "H 1.624 -0.720 -0.798", "H -0.311 -3.307 0.177", "H 1.025 -3.069 -1.800", "H -1.234 -2.257 -1.767", "H 0.023 0.095 -3.506", "H -0.637 1.560 -3.957", "H 1.338 2.427 0.696", "H 0.595 1.267 2.591", "H -1.819 -3.812 2.404", "H -0.705 1.076 -2.346", "H -1.843 -2.201 2.070", "H 0.788 1.560 -2.975", "H -1.938 1.376 -0.400", "H 0.122 -2.464 3.087", "H 0.781 3.510 -1.891", "H -2.274 -2.745 3.566", "H -0.476 3.247 -1.065"], "saddle 3": ["N 0.200 -0.761 -1.101", "Si -1.197 0.292 -0.523", "N -1.747 1.167 -1.871", "N -0.950 1.015 1.003", "Si -0.286 2.565 1.410", "N -2.315 -0.994 -0.152", "F 1.548 -1.664 1.064", "F 0.740 1.781 -0.848", "N -0.833 -2.492 1.895", "O 0.554 3.719 -2.546", "O 2.760 -3.782 0.093", "O 2.875 0.625 0.357", "H 0.754 -1.159 -0.300", "H -0.114 -1.548 -1.679", "H -2.739 1.156 -2.095", "H -1.287 2.014 -2.193", "H -1.460 0.566 1.764", "H 1.172 2.611 1.660", "H -0.678 3.650 0.480", "H -0.921 2.893 2.724", "H -2.563 -1.627 -0.913", "H -3.180 -0.712 0.313", "H 2.331 -2.965 0.459", "H -1.470 -2.043 1.185", "H -1.082 -2.165 2.834", "H 0.162 -2.213 1.663", "H -0.932 -3.511 1.859", "H 0.934 3.390 -3.373", "H 0.663 2.969 -1.897", "H 0.848 -0.195 -1.659", "H 3.620 -3.484 -0.236", "H 2.466 -0.203 0.694", "H 2.126 1.104 -0.069"], "intermediate 2": ["N -0.599 -1.916 0.492", "Si 0.465 -1.133 -0.672", "N -1.002 0.202 -0.993", "N 0.424 -1.596 -2.353", "Si 1.427 -2.778 -3.104", "N 1.484 0.185 -0.136", "F 1.715 -2.284 -0.347", "F -0.324 3.304 1.441", "N -0.875 -0.332 2.850", "O -2.265 1.635 1.362", "O 0.336 2.988 -1.058", "O 1.276 1.430 2.389", "H -0.326 -2.869 0.734", "H -1.596 -1.919 0.279", "H -1.794 -0.213 -1.493", "H -0.684 0.999 -1.555", "H -0.224 -1.124 -2.979", "H 1.051 -2.823 -4.544", "H 2.880 -2.466 -3.034", "H 1.250 -4.149 -2.555", "H 1.313 1.106 -0.545", "H 2.482 -0.016 -0.176", "H -0.730 -1.015 2.051", "H -1.394 0.614 -0.131", "H -1.070 -0.817 3.730", "H -1.656 0.293 2.583", "H -0.023 0.268 2.921", "H -3.104 2.093 1.207", "H 0.102 3.158 -0.102", "H 0.917 3.720 -1.311", "H -1.560 2.349 1.405", "H 1.399 0.916 1.546", "H 0.706 2.191 2.097"], "intermediate 3": ["N 0.109 1.731 -0.170", "Si -0.227 0.846 1.425", "N 0.750 1.291 2.754", "N -1.455 -0.360 1.320", "Si -3.151 -0.115 1.527", "N 1.136 -0.466 0.878", "F -1.394 2.050 1.805", "F 0.638 -1.895 -1.445", "N -1.209 0.263 -2.191", "O 2.334 -0.489 -2.770", "O 2.909 1.403 -0.897", "O -0.993 -3.201 0.099", "H -0.210 2.703 -0.132", "H 1.111 1.741 -0.443", "H 1.609 0.827 3.032", "H 0.446 1.985 3.429", "H -1.205 -1.310 1.032", "H -3.519 0.364 2.885", "H -3.808 -1.434 1.321", "H -3.741 0.837 0.548", "H 1.241 -1.193 1.592", "H 0.925 -0.965 -0.014", "H 1.690 -1.081 -2.280", "H -1.135 0.520 -3.177", "H -0.685 -0.612 -2.054", "H -2.194 0.069 -2.005", "H -0.420 1.260 -0.973", "H 2.773 0.736 -1.619", "H 3.076 -1.061 -3.016", "H 2.061 -0.042 0.759", "H 3.343 2.156 -1.324", "H -0.354 -2.752 -0.520", "H -0.448 -3.806 0.624"], "intermediate 4": ["N 0.354 0.597 1.115", "Si 1.318 0.263 -0.430", "N -0.360 0.557 -1.413", "N 1.367 -1.381 -0.946", "Si 2.499 -2.590 -0.443", "N 1.989 1.670 -1.174", "F 2.713 0.036 0.543", "F -1.552 2.443 0.348", "N -0.837 -1.845 1.910", "O -3.447 0.745 0.740", "O -2.512 -1.357 -0.732", "O 0.628 3.948 0.122", "H 0.963 0.924 1.870", "H -0.146 -2.590 2.023", "H -1.057 -0.195 -1.262", "H -0.214 0.620 -2.425", "H 0.649 -1.714 -1.586", "H 3.902 -2.274 -0.814", "H 2.467 -2.846 1.020", "H 2.115 -3.849 -1.135", "H 1.668 1.977 -2.091", "H 2.992 1.819 -1.085", "H -1.426 -1.859 2.745", "H -0.827 1.426 -1.105", "H -1.431 -2.101 1.118", "H -0.398 1.308 0.983", "H -0.107 -0.302 1.465", "H -3.469 0.558 1.690", "H -2.915 -0.632 -0.187", "H -3.153 -1.526 -1.438", "H -2.729 1.435 0.622", "H 1.193 3.252 -0.282", "H -0.239 3.484 0.231"], "saddle 4": ["N 0.019 1.712 -0.216", "Si -0.228 0.915 1.386", "N 0.721 1.404 2.730", "N -1.385 -0.377 1.360", "Si -3.084 -0.230 1.593", "N 1.207 -0.365 0.879", "F -1.467 2.052 1.778", "F 0.631 -1.899 -1.419", "N -1.097 0.223 -2.034", "O 2.357 -0.540 -2.771", "O 2.950 1.436 -0.972", "O -0.701 -3.299 0.324", "H -0.377 2.653 -0.248", "H 1.004 1.780 -0.511", "H 1.594 0.976 3.019", "H 0.380 2.085 3.402", "H -1.079 -1.321 1.118", "H -3.469 0.261 2.944", "H -3.666 -1.592 1.434", "H -3.754 0.654 0.601", "H 1.372 -1.048 1.624", "H 0.996 -0.912 0.021", "H 1.713 -1.118 -2.269", "H -0.981 0.566 -2.990", "H -0.591 -0.675 -1.934", "H -2.094 0.067 -1.870", "H -0.572 1.014 -1.146", "H 2.796 0.743 -1.664", "H 3.102 -1.116 -2.994", "H 2.101 0.106 0.709", "H 3.385 2.166 -1.436", "H -0.218 -2.805 -0.392", "H -1.564 -3.517 -0.058"]}, "run_times": ["search by a learned potential (OrbMol-v2) plus a model of solvation (33 atoms): 719 s on 32 vCPUs (Intel Xeon).", "convergence of saddles, with the descents to their ends, by B3LYP-D4 in C-PCM water, in PySCF, 6 runs (33 atoms): 641 to 1,091 s each on 16 vCPUs (AMD EPYC, Intel Xeon).", "relaxation of the lowest candidates by B3LYP-D4 in C-PCM water, in PySCF, 6 runs (33 atoms): 369 to 809 s each on 16 vCPUs (AMD EPYC, Intel Xeon).", "vibrations by B3LYP-D4 in C-PCM water, in PySCF, 10 runs (33 atoms): 807 to 1,375 s each on 32 vCPUs (AMD EPYC, Intel Xeon).", "def2-TZVPD single points in PySCF, in four functionals in SMD water, and in ωB97M-V also in C-PCM and a vacuum, 11 runs (33 atoms): 518 to 1,099 s each on 8 vCPUs (AMD EPYC, Intel Xeon).", "search by a learned potential (OrbMol-v2) plus a model of solvation, 4 runs (14 to 17 atoms): 185 to 483 s each on 16 vCPUs (AMD EPYC).", "relaxation of the lowest candidates by B3LYP-D4 in C-PCM water, in PySCF, 7 runs (2 to 17 atoms): 12 to 290 s each on 4 vCPUs (AMD EPYC, Intel Xeon).", "vibrations by B3LYP-D4 in C-PCM water, in PySCF, 4 runs (14 to 17 atoms): 147 to 174 s each on 16 vCPUs (AMD EPYC, Intel Xeon).", "def2-TZVPD single points in PySCF, in four functionals in SMD water, and in ωB97M-V also in C-PCM and a vacuum, 6 runs (2 to 17 atoms): 11 to 184 s each on 4 vCPUs (AMD EPYC).", "search by a learned potential (OrbMol-v2) plus a model of solvation, 2 runs (2 to 4 atoms): 11 to 14 s each on 4 vCPUs (AMD EPYC).", "vibrations by B3LYP-D4 in C-PCM water, in PySCF, 2 runs (2 to 4 atoms): 7 to 12 s each on 4 vCPUs (AMD EPYC)."]}